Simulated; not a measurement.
{"formula": "TlNdMo2O8", "space_group": "P4/nnc", "property": "refractive index and optical absorption", "method": {"name": "r²SCAN by independent particles, moved to HSE06's gap, without excitons, local fields, phonons or spin–orbit coupling", "program": "our DFT code"}, "notes": ["If p, d or f levels of Tl form a band edge, spin–orbit coupling mixes them, which can brighten a weak or forbidden transition, though not one that parity forbids, and can shrink the spread between polarisations. The 4f electrons of Nd are held in the core, so every transition from or to them is missing, and the real crystal can absorb light below these onsets.", "The onsets share the error of HSE06's gap. In our tests on 35 oxides of early transition metals to which it gave over 4 eV, HSE06's gap was always wider than the measured one, mostly an edge of absorption, by 1.0 eV on average.", "Coordinates of k are in the reciprocal axes of the conventional cell.", "The remaining notes are on the crystal's structure and ground state.", "Nd is calculated as trivalent, with its 4f electrons held in the core, so their moment and levels are left out. Its PAW file is pslibrary's, regenerated with an added f projector that was set by agreement with VASP.", "The gap in r²SCAN is usually too narrow, but the 4f levels that are left out, above all Pr's and Tb's, can really lie inside a wide gap, and make the real one narrower still.", "The ground state's values with spin–orbit coupling are our DFT code's without it, plus the changes that VASP finds in r²SCAN, since our DFT code can't add it with our PAW files that hold 4f electrons in the core."], "structure": {"origin_choice": 2, "cell": {"a": 6.291, "c": 9.58}, "sites": [["Tl", "2a", 0.25, 0.25, 0.25], ["Nd", "2b", 0.25, 0.25, 0.75], ["Mo", "4d", 0.25, 0.75, 0], ["O", "16k", 0.0569, 0.6341, 0.1107]], "relaxed_in": "r²SCAN", "starting_structure": "a calculated one from the Materials Project"}, "values": {"refractive_index_at_long_wavelengths": 2.09, "electronic_permittivity": 4.37, "refractive_index_at_589_nm": 2.15, "refractive_index_at_589_nm_by_polarisation": {"across c": 2.14, "along c": 2.18}, "birefringence_at_long_wavelengths": 0.033, "birefringence_at_589_nm": 0.038, "abbe_number": 25, "onset_of_direct_absorption_at_1_per_μm_eV": 4.68, "onset_above_band_gap_eV": 0.08, "onset_of_direct_absorption_at_10_per_μm_eV": 5.0, "direct_absorption_at_589_nm_per_μm": 0, "efficiency_of_an_ideal_solar_cell_0.5_μm_thick_by_direct_absorption_percent": 0.0}, "ground_state": {"method": "r²SCAN", "program": "our DFT code", "energy_above_hull_meV_per_atom": 0, "magnetic_order_without_4f_moments": "none"}, "notes_on_the_results": {"notes": ["Every transition is moved up by 0.80 eV, which makes the least direct gap 4.62 eV, as in HSE06. That is also its band gap, to within 0.02 eV.", "The transition across r²SCAN's least direct gap, at a point near k = (0.5, 0.5, 0.28), is weak: its Kane energy 2|p|²/m is 0.31 eV, as a mean over polarisations (0.46 across c and 0.00 along c). That is summed over the 2 transitions within about 0.03 eV of the lowest. The first transition at that point whose mean Kane energy is 1 eV or more lies 0.46 eV higher.", "Some polarisation reaches 1 per μm at 4.65 eV, and at 4.77 eV all of them do, a spread of 0.12 eV. By axis, it is first reached at 4.65 eV across c and 4.77 eV along c.", "Up to 12 eV, the mean ε₂, smoothed, has peaks of 6.9 at 5.9 eV and 7.4 at 8.5 eV."], "on_the_method": {"known_error": "We have no test with 4f electrons held in the core, and in our tests on 54 other crystals with direct gaps over 1.2 eV, it missed the refractive index measured below the gap by 3% on average."}}, "run_times": {"this_property": ["Our DFT code, HSE06 single point with band energies (24 atoms, 18 k-points, bands at 6 k-points): 1.9 min on 16 vCPUs (AMD EPYC).", "Our DFT code, r²SCAN single point with independent-particle optics, 2 runs (24 atoms, 75 k-points): 24 s (1 k-point for the optics, 74 empty bands) and 5.4 min (108 empty bands) on 4 vCPUs (AMD EPYC).", "Together these used 53 vCPU-minutes."]}}